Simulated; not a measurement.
{"series": "A molecule breaks one of a surface atom's bonds (the proton's relay: none; the surface: Ge(110), with one F on each top Ge atom; the site: 1; the bond: to *Ge (a back bond); the atom's end groups: F₃; the atom's bonds to the solid: 1; the earlier steps: 2 × F₂)", "what_changes": "the etchant", "about": "These values are gathered from the members' own records, and the series may have further members that aren't given here. A pair of members is compared in the methods that have both. The methods disagree on it if two put it in opposite orders, each by more than any stated margin, and it's otherwise too close to tell if one is within that margin. Signs are counted likewise. A percentage is null where the mean size is within the margin. Agreement between methods doesn't show that they're right.", "quantities": [{"quantity": "the reaction energy, in eV", "methods_and_checks": ["Plane-wave PAW DFT on slabs in the DFT code, with no zero-point terms. A learned potential proposed the structures, r²SCAN+rVV10 converged them, and any other method is a single point on those. Where 17 saddles from the same search were set against experiments, mostly for small molecules on silicon and metals, r²SCAN+rVV10's energy from the gas was off by 0.38 eV on average (70% of their mean size), and too low in 16. Against seven measured activation energies of eliminations from silanes, halodisilanes and germanes in the gas, r²SCAN+rVV10 with zero-point terms was off by 0.18 eV on average (8%), and missed our mark on the changes between like reactions (0.28 eV off, or about 100% of their mean size). On those molecules ωB97M-V (7%) and CCSD(T) (5%) met our marks. The highest step of one atom's removal didn't predict the measured activation energies of eight whole etches of Si and SiO₂, and missed our mark. Three of those, all by halogens or their atoms, had a stage for which no path to a stable product was found, and the other five were off by 0.8 eV on average (about 80%). RPBE has no dispersion term, so can put a state that dispersion binds, as it does a large adsorbed molecule, far too high. The methods' agreement is therefore also counted without it."], "members": [{"member": "Br₂", "note": "Its own record lists a doubt. A search for the etchant's first reaction there has a record of its own. Earlier steps left its group in a pit, and the value includes the relief of any strain there.", "r²SCAN+rVV10": -2.07, "HSE06-D3(BJ)": -2.26, "rev-vdW-DF2": -2.08, "RPBE": -2.71, "ωB97M-V": -2.07}, {"member": "Cl₂", "note": "Its own record lists a doubt. A search for the etchant's first reaction there has a record of its own. Earlier steps left its group in a pit, and the value includes the relief of any strain there.", "r²SCAN+rVV10": -2.68, "HSE06-D3(BJ)": -2.8, "rev-vdW-DF2": -2.65, "RPBE": -3.4, "ωB97M-V": -2.67}], "agreement": {"margin": 0.03, "all methods but RPBE": {"on_each_member's_sign": {"agree": 2, "disagree": 0}, "on_each_pair's_order": {"agree": 1, "disagree": 0}}, "all methods": {"on_each_member's_sign": {"agree": 2, "disagree": 0}, "on_each_pair's_order": {"agree": 1, "disagree": 0}}, "HSE06-D3(BJ) against r²SCAN+rVV10": {"on_each_member's_sign": {"agree": 2, "disagree": 0}, "on_each_pair's_order": {"agree": 1, "disagree": 0}, "mean_difference": -0.155, "mean_absolute_difference_as_percent_of_the_mean_size": 6.5, "mean_absolute_difference_in_changes_between_members_as_percent_of_their_mean_size": 11.5}, "rev-vdW-DF2 against r²SCAN+rVV10": {"on_each_member's_sign": {"agree": 2, "disagree": 0}, "on_each_pair's_order": {"agree": 1, "disagree": 0}, "mean_difference": 0.01, "mean_absolute_difference_as_percent_of_the_mean_size": 0.8, "mean_absolute_difference_in_changes_between_members_as_percent_of_their_mean_size": 6.6}, "ωB97M-V against r²SCAN+rVV10": {"on_each_member's_sign": {"agree": 2, "disagree": 0}, "on_each_pair's_order": {"agree": 1, "disagree": 0}, "mean_difference": 0.005, "mean_absolute_difference_as_percent_of_the_mean_size": 0.2, "mean_absolute_difference_in_changes_between_members_as_percent_of_their_mean_size": 1.6}, "RPBE against r²SCAN+rVV10": {"on_each_member's_sign": {"agree": 2, "disagree": 0}, "on_each_pair's_order": {"agree": 1, "disagree": 0}, "mean_difference": -0.68, "mean_absolute_difference_as_percent_of_the_mean_size": 28.6, "mean_absolute_difference_in_changes_between_members_as_percent_of_their_mean_size": 13.1}}}]}